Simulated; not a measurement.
{"formula": "Sr2Zn4Ga3Si", "space_group": "P-4m2", "property": "Bader charges", "method": {"name": "r²SCAN, with Bader's analysis of the density", "program": "our DFT code", "known_error": "In our tests on over 100 crystals, our DFT code's and VASP's mean charges of an element differed by 0.01 e in the median, and by about 0.3 e at most, in perchlorates, where our DFT code's match a calculation with all the electrons."}, "notes": ["Sites are numbered by element in the order of the structure's list, and are given only where an element's atoms differ by 0.05 e or more.", "A Bader charge is not an oxidation state: in a salt it's usually smaller, and in an alloy it also counts how the atoms share the space.", "Our own script averages the atoms' charges, and gives any maximum of the density on a bond between two like atoms of a non-metal or metalloid to those atoms.", "Electrons between the atoms, as in an electride, count as an atom's unless the density has a maximum there."], "structure": {"cell": {"a": 4.304, "c": 10.733}, "sites": [["Sr", "2g", 0, 0.5, 0.2515], ["Zn", "1a", 0, 0, 0], ["Zn", "1b", 0.5, 0.5, 0], ["Zn", "2g", 0, 0.5, 0.6314], ["Ga", "1c", 0.5, 0.5, 0.5], ["Ga", "2g", 0, 0.5, 0.868], ["Si", "1d", 0, 0, 0.5]], "relaxed_in": "r²SCAN", "starting_structure": "a calculated one from the Alexandria database"}, "values": {"mean_charges_e": {"Sr": 1.36, "Zn": -0.22, "Ga": -0.43, "Si": -0.57}, "charges_of_unlike_sites_e": {"Zn1": -0.17, "Zn2": -0.16, "Zn3": -0.27, "Ga1": -0.21, "Ga2": -0.54}, "mean_basin_volumes_Å3": {"Sr": 18.8, "Zn": 18.4, "Ga": 21.6, "Si": 22.7}}, "ground_state": {"method": "r²SCAN", "program": "our DFT code", "energy_above_hull_meV_per_atom": 54, "magnetic_order": "none"}, "run_times": {"this_property": ["Our DFT code, r²SCAN single point with Bader charges (10 atoms, 432 k-points): 38 s on 4 vCPUs (AMD EPYC)."]}}